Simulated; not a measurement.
{"formula": "Hf3SiO8", "space_group": "I-42m", "property": "a calculation that gave no result", "of": {"calculation": "band gap's change with temperature"}, "method": {"name": "the non-adiabatic theory of Allen, Heine and Cardona, with r²SCAN's electrons and harmonic phonons from displaced atoms in a supercell", "program": "VASP 6.6.1, and our DFT code for the ground state and the response to a field"}, "notes": ["The remaining notes are on the crystal's structure and ground state.", "The gap in r²SCAN is typically 20 to 30% too narrow, by our tests."], "structure": {"cell": {"a": 4.934, "c": 10.405}, "sites": [["Hf", "2a", 0, 0, 0], ["Hf", "4d", 0, 0.5, 0.25], ["Si", "2b", 0, 0, 0.5], ["O", "8i", 0.19, 0.19, 0.1614], ["O", "8i", 0.2026, 0.2026, 0.4162]], "relaxed_in": "r²SCAN", "starting_structure": "an ordered model of a disordered alloy, made by putting other elements into a structure from the Materials Project or the Crystallography Open Database and relaxing it with the learned potential PET-OMat"}, "ground_state": {"method": "r²SCAN", "program": "our DFT code", "energy_above_hull_meV_per_atom": 58, "magnetic_order": "none"}, "notes_on_the_results": {"notes": ["In r²SCAN it has an imaginary phonon, of 2i meV, away from Γ, so there are no harmonic vibrations to average over. So soft a mode depends on the functional and the meshes, and needn't mean that the crystal distorts. That phonon's wave vector is (0, 0, 1), in the reciprocal axes of the cell that is given."]}, "run_times": {"this_calculation": ["Our DFT code, r²SCAN single point (12 atoms, 75 k-points): 6 s on 4 vCPUs (AMD EPYC).", "Our DFT code, r²SCAN DFPT permittivity and Born charges with their ground state (12 atoms, 75 k-points, 75-point k-mesh for the density and further k-points of its own for the field's response): 8 s on 4 vCPUs (AMD EPYC).", "The learned potential PET-OMAD, relaxation, and quasi-harmonic phonons in supercells (12-atom unit cell): 74 s on 4 vCPUs (AMD EPYC)."]}}